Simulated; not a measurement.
{"material": "amorphous SiO₂/largely crystalline HfO₂ with an oxide layer of 75% Al and 25% Nb", "family": "dipole layers between amorphous silica and largely crystalline hafnia", "design": {"dopant": "Nb", "codopant": "Al", "share": 75}, "added_cations_1e14_per_cm2": {"Al": 5.44, "Nb": 1.81}, "method": "Learned potentials made this structure. NEP89 quenched the two films, and PET-MAD relaxed them, and then, with every mass set to 25 u, melted the middle of the stack at 5000 K, held it at 3200 K for 4.5 ps, cooled it to 1400 K in 9 ps and then to 100 K, and relaxed it. r²SCAN at 500 eV (PAW, Γ point, dipole correction) then relaxed it for up to 12 steps, towards 0.12 eV/Å. Atoms tagged 0 stayed where the potentials put them, and those tagged 2 moved as one body. The undoped stacks' and crystalline oxides' values were calculated beforehand in the DFT code, with the same PAW files. A threshold shift is the vacuum step of a blank, which is the same stack with a layer of HfO₂, less this stack's.", "check_against_measurements": "This method missed its check: for six elements, differences between mean shifts were 0.32 V off, where 0.25 was allowed and predicting no change gives 0.44. That supports a large change's direction, and not its size. The other quantities are unchecked. Measured with Al alone, in other stacks: +40 mV for each 10¹⁴/cm² (Suarez-Segovia et al., IEEE Electron Device Letters), and +0.12 V for 0.56 nm of its oxide (Zheng et al., IEEE Transactions on Electron Devices, 2022). No measured shift was compared for Nb.", "limits": "There is no silicon channel, gate metal or fixed charge, and the layer was put at the interface by hand. The potentials have no explicit long-range electrostatics. PET-MAD's energies favour large dipoles more than r²SCAN's do, so it probably exaggerates differences between layers. The slab's free faces can set its gap. The melt's height is fixed by an assumed volume for each oxide, which the added thickness mostly repeats.", "note": "This is one small glass. Its step scatters from glass to glass by 0.6 to 1.2 V, depending on the layer, so only the mean of many is a prediction. A state's shares are as the DFT code divides it among the atoms, and another division would give other shares.", "zero_of_the_shifts": "The blank only adds HfO₂ to HfO₂, which should shift nothing, yet its vacuum step lies 0.26 ± 0.05 V from that of the stack with no layer, for an unknown cause. So the zero of these shifts is unsure by about that much, and those from the blank were mostly more negative than the measured ones.", "threshold_shift_of_all_cells_V": {"mean": 0.291, "standard_error": 0.074, "cells": 128, "mean_from_the_stack_with_no_layer": 0.556}, "r2SCAN": {"vacuum_step_hafnia_less_silica_eV": -2.997, "slab_gap_eV": 0.81, "highest_filled_state_shares": {"O": 0.93, "Si": 0.07, "Hf": 0.0, "Nb": 0.0, "Al": 0.0}, "lowest_empty_state_shares": {"O": 0.32, "Si": 0.0, "Hf": 0.05, "Nb": 0.62, "Al": 0.0}, "threshold_shift_V": 2.229, "largest_force_left_eV_per_angstrom": 0.388, "dopants": {"Al": {"effective_coordination_number": 4.03, "oxygen_bond_angstrom": 1.795, "share_of_its_oxygens_on_Si": 0.44, "share_of_its_oxygens_on_Hf": 0.56}, "Nb": {"effective_coordination_number": 4.6, "oxygen_bond_angstrom": 1.904, "share_of_its_oxygens_on_Si": 0.1, "share_of_its_oxygens_on_Hf": 0.9}}, "Si_O_Si_bridges": 41, "oxygens_on_one_Si": 14, "O_O_bonds": 0}, "structure_from_the_learned_potentials": {"cell_angstrom": [10.5, 10.5, 29.0], "elements": "O Si Si O O Si Si O O Si O O O O O O Si Si O O O O O Si O O O O O Si O O Si Si Si O O O O O Si O Si O O Si O Si O O O O O O Si Si Si O Si O Si O O O O O Si Si Si O O O O O Hf O O O O O Hf O Hf O Hf O O O O Hf O O O O O Hf O Hf Hf O Hf O O Hf Hf O O O O Hf O O Hf O O Hf Hf O Hf Hf O Hf Hf O O O Hf O O O O Hf O Hf O O Hf Hf O O O O O O Nb O Al Al O O O Al O Nb O O O O Al Al O Al O O O O", "tags": "1000100101101101111100110000111110100111001011001001100111001011001001112222122121212212112222211222212112121122122112121111112121122112221111111111111111111111111111", "positions_angstrom": [[4.222, 1.467, 7.529], [0.858, 0.258, 6.598], [0.683, 7.931, 6.25], [0.767, 7.976, 7.88], [9.941, 9.98, 18.794], [5.648, 7.048, 6.505], [1.409, 3.101, 6.663], [3.173, 4.663, 13.663], [6.904, 7.275, 5.452], [3.409, 10.311, 13.399], [0.3, 8.989, 12.197], [8.52, 2.298, 8.126], [1.397, 0.307, 17.505], [5.832, 0.28, 11.748], [2.857, 6.079, 7.97], [2.937, 9.402, 12.187], [2.053, 5.809, 13.585], [6.054, 4.553, 16.373], [8.106, 9.411, 11.636], [1.844, 8.495, 10.124], [10.346, 3.455, 6.405], [1.143, 9.414, 5.716], [2.175, 10.248, 14.549], [9.534, 8.818, 11.168], [4.306, 6.373, 5.849], [8.108, 4.556, 6.904], [7.948, 8.412, 7.537], [8.141, 2.042, 5.652], [8.381, 2.21, 10.638], [7.436, 2.482, 9.348], [9.466, 7.202, 11.073], [2.413, 4.596, 10.157], [5.641, 6.552, 11.364], [8.178, 8.204, 5.916], [6.532, 9.482, 11.152], [1.36, 10.481, 8.121], [1.685, 6.778, 5.722], [5.899, 1.876, 9.654], [6.504, 9.483, 9.536], [5.302, 5.884, 12.768], [8.206, 0.493, 6.206], [6.148, 6.028, 7.653], [9.711, 2.998, 11.192], [6.993, 0.261, 7.301], [3.451, 2.167, 10.181], [1.772, 8.411, 11.748], [1.627, 2.932, 8.25], [8.802, 3.104, 6.729], [9.989, 9.487, 9.754], [5.395, 8.51, 7.234], [6.852, 3.969, 9.155], [9.412, 4.582, 11.004], [4.557, 6.168, 10.182], [9.749, 0.4, 6.72], [2.838, 5.842, 6.376], [4.517, 2.342, 8.74], [8.655, 5.934, 10.551], [7.126, 5.992, 11.037], [6.639, 9.308, 7.969], [1.596, 1.596, 6.03], [1.997, 3.058, 9.81], [2.412, 4.269, 6.09], [2.126, 6.978, 12.461], [5.662, 2.912, 12.645], [9.667, 7.594, 5.727], [8.064, 9.692, 5.211], [3.592, 5.279, 9.212], [0.899, 9.18, 8.971], [7.376, 5.182, 8.221], [8.562, 5.997, 8.945], [0.667, 2.593, 10.582], [4.362, 3.977, 8.605], [4.435, 6.601, 21.978], [4.105, 8.35, 23.788], [2.956, 10.101, 23.362], [6.914, 4.851, 23.742], [5.709, 4.748, 20.09], [9.358, 8.354, 23.786], [6.956, 10.104, 21.783], [0.114, 3.098, 18.2], [0.292, 1.351, 22.256], [10.27, 8.048, 16.109], [5.549, 4.85, 22.264], [0.481, 8.206, 20.177], [2.959, 3.1, 23.36], [1.661, 4.856, 23.738], [0.755, 1.372, 20.012], [6.962, 6.595, 21.781], [10.102, 5.0, 15.856], [6.923, 6.656, 19.66], [4.432, 3.101, 21.969], [4.431, 10.103, 21.978], [9.683, 6.604, 21.973], [1.66, 1.351, 23.728], [9.357, 4.856, 23.789], [1.47, 9.874, 19.582], [3.441, 0.089, 19.21], [8.212, 6.601, 23.366], [5.547, 1.353, 22.267], [9.355, 1.347, 23.784], [8.21, 3.102, 23.371], [5.852, 8.383, 20.186], [1.707, 3.105, 21.776], [1.593, 3.312, 19.711], [4.594, 8.742, 18.708], [6.962, 3.101, 21.784], [3.14, 3.001, 18.422], [9.683, 3.105, 21.98], [2.095, 6.541, 15.175], [10.286, 3.562, 14.374], [9.677, 10.101, 21.968], [6.916, 8.35, 23.734], [9.262, 4.706, 17.743], [1.707, 10.098, 21.775], [1.711, 6.6, 21.776], [7.073, 3.144, 19.657], [8.903, 8.884, 17.168], [4.101, 1.355, 23.788], [5.644, 9.801, 15.794], [2.959, 6.6, 23.364], [2.755, 8.228, 19.292], [4.504, 1.463, 18.318], [4.222, 4.931, 18.573], [5.256, 6.711, 18.516], [8.157, 4.907, 19.418], [0.386, 4.846, 20.153], [0.298, 4.855, 22.261], [2.702, 6.132, 17.753], [1.664, 8.353, 23.733], [5.625, 1.788, 19.924], [0.166, 6.191, 17.969], [8.21, 10.1, 23.364], [6.913, 1.355, 23.743], [1.509, 6.538, 19.546], [8.138, 7.614, 18.477], [4.103, 4.847, 23.783], [0.296, 8.354, 22.258], [5.545, 8.352, 22.264], [4.247, 8.365, 16.614], [1.066, 2.426, 15.363], [5.657, 3.513, 17.66], [6.537, 1.185, 15.31], [7.343, 8.914, 15.935], [4.692, 9.659, 14.108], [2.069, 0.962, 15.944], [5.728, 8.146, 11.577], [4.767, 1.649, 11.604], [6.68, 2.486, 14.081], [5.653, 10.317, 17.799], [3.877, 1.179, 16.297], [9.822, 2.616, 12.731], [0.52, 6.499, 16.206], [4.711, 5.473, 16.341], [9.666, 1.353, 18.586], [8.165, 2.698, 17.698], [9.029, 0.524, 16.791], [3.59, 1.318, 12.892], [8.519, 1.672, 19.944], [3.52, 6.781, 16.322], [4.852, 4.388, 13.411], [7.493, 5.141, 16.695], [7.978, 1.754, 16.186], [2.878, 4.975, 20.011], [8.332, 2.817, 14.815], [0.634, 5.082, 13.466], [5.875, 3.886, 14.876]]}, "structure_after_r2SCAN": {"cell_angstrom": [10.5, 10.5, 29.0], "elements": "O Si Si O O Si Si O O Si O O O O O O Si Si O O O O O Si O O O O O Si O O Si Si Si O O O O O Si O Si O O Si O Si O O O O O O Si Si Si O Si O Si O O O O O Si Si Si O O O O O Hf O O O O O Hf O Hf O Hf O O O O Hf O O O O O Hf O Hf Hf O Hf O O Hf Hf O O O O Hf O O Hf O O Hf Hf O Hf Hf O Hf Hf O O O Hf O O O O Hf O Hf O O Hf Hf O O O O O O Nb O Al Al O O O Al O Nb O O O O Al Al O Al O O O O", "tags": "1000100101101101111100110000111110100111001011001001100111001011001001112222122121212212112222211222212112121122122112121111112121122112221111111111111111111111111111", "positions_angstrom": [[4.17, 1.452, 7.507], [0.858, 0.258, 6.598], [0.683, 7.931, 6.25], [0.767, 7.976, 7.88], [9.23, 10.358, 18.988], [5.648, 7.048, 6.505], [1.409, 3.101, 6.663], [2.631, 4.79, 13.725], [6.904, 7.275, 5.452], [2.98, 10.438, 13.47], [0.12, 9.124, 12.169], [8.52, 2.298, 8.126], [0.786, 0.364, 17.582], [5.539, 0.279, 11.695], [2.857, 6.079, 7.97], [2.751, 9.232, 12.467], [1.517, 5.95, 13.628], [5.306, 4.784, 16.44], [7.974, 9.598, 11.581], [1.816, 8.587, 10.18], [10.346, 3.455, 6.405], [1.143, 9.414, 5.716], [1.724, 10.474, 14.571], [9.372, 8.915, 11.125], [4.306, 6.373, 5.849], [8.108, 4.556, 6.904], [7.948, 8.412, 7.537], [8.141, 2.042, 5.652], [8.379, 2.256, 10.646], [7.433, 2.484, 9.341], [9.228, 7.3, 11.159], [2.434, 4.595, 10.161], [5.539, 6.535, 11.4], [8.178, 8.204, 5.916], [6.383, 9.529, 11.136], [1.36, 10.481, 8.121], [1.685, 6.778, 5.722], [5.919, 1.85, 9.57], [6.404, 9.455, 9.527], [4.94, 5.896, 12.733], [8.206, 0.493, 6.206], [6.148, 6.028, 7.653], [9.67, 3.067, 11.245], [6.993, 0.261, 7.301], [3.416, 2.167, 10.153], [1.553, 8.438, 11.778], [1.627, 2.932, 8.25], [8.802, 3.104, 6.729], [9.934, 9.458, 9.697], [5.395, 8.51, 7.234], [6.852, 3.969, 9.155], [9.383, 4.652, 11.034], [4.564, 6.192, 10.128], [9.749, 0.4, 6.72], [2.838, 5.842, 6.376], [4.531, 2.32, 8.701], [8.522, 5.962, 10.648], [7.02, 5.882, 11.238], [6.639, 9.308, 7.969], [1.596, 1.596, 6.03], [1.966, 3.072, 9.81], [2.412, 4.269, 6.09], [1.692, 6.934, 12.368], [5.153, 2.97, 12.726], [9.667, 7.594, 5.727], [8.064, 9.692, 5.211], [3.602, 5.267, 9.192], [0.899, 9.18, 8.971], [7.376, 5.182, 8.221], [8.441, 6.054, 9.042], [0.646, 2.67, 10.654], [4.368, 3.963, 8.599], [3.588, 6.982, 22.115], [3.258, 8.731, 23.926], [2.11, 10.482, 23.5], [6.067, 5.232, 23.88], [4.848, 5.11, 20.209], [8.512, 8.735, 23.924], [6.11, 10.485, 21.921], [-0.665, 3.444, 18.372], [-0.554, 1.732, 22.394], [9.877, 8.271, 16.433], [4.703, 5.231, 22.402], [-0.318, 8.591, 20.327], [2.113, 3.481, 23.498], [0.815, 5.237, 23.876], [-0.018, 1.748, 20.137], [6.116, 6.976, 21.919], [9.631, 5.232, 16.061], [6.111, 7.028, 19.776], [3.586, 3.482, 22.107], [3.584, 10.484, 22.116], [8.837, 6.985, 22.111], [0.814, 1.732, 23.866], [8.511, 5.237, 23.927], [0.726, 10.232, 19.696], [2.704, 0.425, 19.373], [7.366, 6.982, 23.504], [4.701, 1.734, 22.405], [8.509, 1.728, 23.922], [7.364, 3.483, 23.509], [4.968, 8.724, 20.309], [0.86, 3.486, 21.914], [0.793, 3.698, 19.855], [3.783, 9.088, 18.782], [6.116, 3.482, 21.922], [2.393, 3.36, 18.64], [8.836, 3.486, 22.118], [1.557, 6.803, 15.116], [9.707, 3.781, 14.461], [8.83, 10.482, 22.105], [6.07, 8.732, 23.872], [8.474, 5.012, 17.755], [0.86, 10.479, 21.913], [0.865, 6.981, 21.914], [6.244, 3.53, 19.79], [8.422, 9.131, 17.376], [3.255, 1.736, 23.926], [5.182, 10.006, 15.971], [2.113, 6.981, 23.502], [1.94, 8.54, 19.318], [3.731, 1.803, 18.437], [3.412, 5.288, 18.626], [4.448, 7.05, 18.599], [7.306, 5.267, 19.444], [-0.417, 5.199, 20.348], [-0.549, 5.236, 22.399], [1.755, 6.496, 17.6], [0.817, 8.734, 23.871], [4.819, 2.153, 20.061], [-0.71, 6.482, 18.226], [7.364, 10.481, 23.502], [6.067, 1.736, 23.881], [0.634, 6.926, 19.692], [7.358, 8.024, 18.669], [3.257, 5.228, 23.921], [-0.55, 8.736, 22.396], [4.699, 8.733, 22.402], [3.64, 8.649, 16.671], [0.323, 2.571, 15.548], [4.915, 3.844, 17.807], [5.948, 1.434, 15.478], [6.891, 9.157, 16.115], [4.318, 10.036, 14.27], [1.374, 1.103, 16.013], [5.725, 8.127, 11.621], [4.442, 1.633, 11.614], [6.076, 2.69, 14.21], [4.874, 10.656, 17.894], [3.059, 1.654, 16.442], [9.68, 2.743, 12.821], [0.153, 6.681, 16.541], [3.978, 5.728, 16.443], [8.871, 1.728, 18.759], [7.444, 3.002, 17.755], [8.404, 0.812, 16.966], [3.113, 1.34, 12.73], [7.685, 2.049, 20.08], [2.875, 7.102, 16.296], [4.278, 4.484, 13.382], [6.75, 5.413, 16.677], [7.406, 2.022, 16.262], [2.049, 5.439, 20.025], [7.745, 3.047, 14.836], [0.064, 5.288, 13.587], [5.165, 4.042, 14.98]]}, "run_times": ["melt and quench of 2 cells with the learned potential PET-MAD, 64 runs (166 atoms): 2,433 to 7,485 s each on 4 vCPUs (AMD EPYC, Intel Xeon).", "r²SCAN relaxation, 128 runs (166 atoms): 93 to 1,123 s each on 16 vCPUs (AMD EPYC, Intel Xeon).", "HSE06 single point, 4 runs (166 atoms): 483 to 681 s each on 16 vCPUs (AMD EPYC)."]}